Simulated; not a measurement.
{"formula": "CaGdO2", "space_group": "R-3m", "property": "magnetic ground state among collinear orders", "method": {"name": "r²SCAN", "program": "dft", "known_error": "On compounds whose moments are Gd's in our tests, it told rightly whether a magnet has a net moment or is an antiferromagnet in 74 of 88, and gave a net moment to 14 of the 68 antiferromagnets. Its competing phases and elements may have used one too. Put on one zero, their energies agreed within 0.13 meV per atom in nine of ten, but about one magnetic run in fifty ended in another state."}, "notes": ["The moments are spins alone, and a site's is that within a sphere whose radius is about 0.4 of its atom's shortest bond.", "Without a U, r²SCAN can turn an insulating oxide or halide with moments into a metal.", "r²SCAN can choose the wrong magnetic order in a metal."], "caution": "Some of these results are doubtful; see the notes after them.", "values": {"magnetic_order": "antiferromagnetic", "kind_of_order_is_decided_in_this_method": true, "net_moment_μB_per_formula_unit": 0.0, "site_moments_μB": {"Gd": [6.96, -6.96]}, "list_of_orders": [{"order": "the ground state's order (spins opposed in 2/3 of the Gd–Gd pairs at 3.39 Å, 1/3 at 5.87 Å and 1/3 at 6.00 Å)", "energy_meV_per_magnetic_atom": -27}, {"order": "spins opposed in 2/3 of the Gd–Gd pairs at 3.39 Å, 2/3 at 5.87 Å and 1/3 at 6.00 Å", "energy_meV_per_magnetic_atom": -24}, {"order": "spins opposed in 2/3 of the Gd–Gd pairs at 3.39 Å, 2/3 at 5.87 Å and 2/3 at 6.00 Å", "energy_meV_per_magnetic_atom": -24}, {"order": "spins opposed in 2/3 of the Gd–Gd pairs at 3.39 Å, 1/3 at 5.87 Å and 2/3 at 6.00 Å", "energy_meV_per_magnetic_atom": -22}, {"order": "parallel spins", "energy_meV_per_magnetic_atom": 0}]}, "structure": {"cell": {"a": 3.387, "c": 17.025}, "sites": [["Ca", "3a", 0, 0, 0], ["Gd", "3b", 0, 0, 0.5], ["O", "6c", 0, 0, 0.2521]], "relaxed_in": "r²SCAN", "starting_structure": "a calculated one from the Alexandria database"}, "ground_state": {"method": "r²SCAN", "program": "dft", "energy_above_hull_meV_per_atom": 111}, "notes_on_the_results": {"notes": ["By their coarse meshes of k-points, the list's energies can be several meV off.", "Spins are opposed in 2/3 of the Gd–Gd pairs at 3.39 Å. The spins form (110) layers 1.7 Å apart, two up and two down.", "This is the lowest state found from seven collinear starts. The list's distances and energies, per Gd, are from rougher runs with fewer k-points, on the structure relaxed from parallel spins. With the two compared states relaxed and with the full k-points, this state lies 28 meV per Gd below parallel spins. The list leaves out further states, from −19.9 up.", "In its magnetic order, a distortion strains the crystal by up to 0.3% and shifts atoms by up to 0.01 Å, which is averaged out in the structure that is given."]}}